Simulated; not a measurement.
{"step": "Cu(dmap)2* → Cu(CH3N(CH3)CH2C(CH3)O)(dmap)* + H*", "covered_by": "dmap*, 3 in the cell, or 1.6 a nm²", "abbreviations": {"dmap": "1-dimethylamino-2-propoxide, C5H12NO"}, "face": "θ-CuAl₂(001)", "about": "Part of a network of reactions for the thermal atomic layer deposition of CuAl2 on itself. The slab was cut from the crystal at rev-vdW-DF2's lattice (a = 6.044, c = 4.870 Å), and is 7.1 Å thick, with its lowest 55% of atoms held and Al outermost. In rev-vdW-DF2 it had the lowest surface energy of 29 endings of 9 low-index faces that aren't polar, each in its smallest cell, at chemical potentials midway between those of the film's equilibria with its two neighbouring solids. In rev-vdW-DF2's tests of this slab with Cl, CO and an adatom, a finer k-mesh than the energies' moved an energy of adsorption by up to 0.07 eV (5.8%), a wider cell (where the site was the same) by 0.02 eV (1.8%), and more held layers by 0.10 eV (8.0%), where the percentages are of those energies' mean size. The film is taken to be this form of the crystal, though it may grow in another, or be amorphous.", "method": "Plane-wave PAW DFT in our DFT code. rev-vdW-DF2 made the structures and vibrations, from starts that learned potentials proposed, and r²SCAN+rVV10, optB88-vdW and RPBE are single points on those structures. optB88-vdW is close kin to rev-vdW-DF2, so their agreement shows little. RPBE has no dispersion, so it binds large fragments too weakly, to the slab and to each other. A star marks what is adsorbed. Energies are electronic, with no zero-point energy unless they say so. PET-MAD ran with D3 dispersion. The slab is Al80Cu30, with its lowest 60 atoms held, in a cell of 1.83 nm² by 27.5 Å, with a dipole correction. Its k-mesh is 2×2 shifted for structures and 3×3 for energies, which are extrapolated from a Gaussian smearing of 0.2 eV. Each energy had a search for lower electronic states. rev-vdW-DF2's also tested for a magnet, and the other methods have spin only where it found one. In a bond or a structure the slab's atoms are marked (s) and the layer's (l), and z is from the slab's highest atom under the layer alone. Atoms count as bonded within 1.22 times the sum of their covalent radii plus 0.1 Å, and hollows of different stacking aren't told apart. Wavenumbers are with the slab held still, so by the reduced mass the stretch of a bond to one of its atoms is too low, by up to about half where that atom is much the lighter. The layer is held still too, so the stretch of a heavy atom's bond to one of its light atoms can be several times too low. The layer's copies are spectators, and whatever the equation names is added to them. Every structure has that same count, which stay whole on the slab but are arranged anew, and its energy is taken against the layer alone, as its own search arranged it, which needn't be the lowest way. What is added can squeeze the spectators into the rest of a small cell, which can cost more than on a wide face at this coverage. Only a metal atom that is added, bare or in a complex, may bond to spectators, and not if one of its ligands is their like. Any other bond to one counts as another species, and so as another step. Whether such a layer would form, or last at a process's temperature, isn't tested here. Each reactant and product is at its lowest found, in a cell of its own with the whole layer. But Cu(dmap)2* was sought by landing the free molecule, so a lower form may lie behind a barrier. A path may pass through such a form, and the values still count from the given one.", "the_layer_alone_in_rev-vdW-DF2": {"copies_by_their_bonds": {"N to 1 Al; O to 2 Al": 3}}, "search": "The learned potential PET-MAD began 18 scans and 40 guesses with the bonds half made, tried tops in 64 further arrangements of the spectators, and refined the lowest. A further search put DFT's top on the clean face among the spectators. DFT tried only the lowest few paths, and a lower one may exist. Moves between sites, of the spectators too, are taken to be faster than the step.", "known_errors": ["Against 15 barriers of small molecules on Ru, Rh, Ir and NiAl, derived from measurements (three are those of functionals that match molecular beams, one of them RPBE), the mean absolute error was 0.41 eV (46% of the mean size) in rev-vdW-DF2, 0.50 (55%) in r²SCAN+rVV10, 0.35 (39%) in optB88-vdW and 0.16 (18%) in RPBE. On average rev-vdW-DF2 put the 7 from the gas 0.56 eV (77%) too low, the 5 splittings on the surface 0.29 eV (31%) too low and the 3 recombinations 0.28 eV (22%) too high. In rev-vdW-DF2, 29 differences between them of over 0.2 eV (0.87 on average) were 58% off, and 86% had the right sign. So rev-vdW-DF2 missed our pass mark (0.2 eV and 25%, with differences under 50% off and 85% right in sign). RPBE met it. Trends between faces are barely tested. No measured case had a halogen, a precursor or a large ligand, or was on Mo or a silicide.", "In all 26 whole reactions that were checked against tabulated enthalpies (of metal halides, carbonyls and RuO₄), all four methods put the way from the gaseous precursor to the film too far uphill, by a mean 1.6 to 1.9 eV a molecule (47% to 57% of the mean size). Their spread doesn't show this error, and how it's shared among the steps is unknown.", "That check is of clean faces. Among spectators only two values were checked, water's binding among O on Ru and CO's barrier to burning among O on Rh (with 0.44 of a layer, against the measured 0.5), and the mean absolute error was 0.18 eV (20% of the mean size) in rev-vdW-DF2, 0.33 (37%) in r²SCAN+rVV10, 0.18 (21%) in optB88-vdW and 0.27 (30%) in RPBE. These are too few for a pass.", "A lower arrangement may exist. A fragment that is no step's reactant has seldom had such a start.", "Of 161 random states and tops on covered faces, a search twice as long from another seed found one lower by over 0.1 eV for 29 (18%), by 1.12 eV at most, and only a higher one for 25. It found one for 1 of the 2 that had none.", "In 14 random cases with no spin in the narrower cells, VASP's r²SCAN+rVV10 gave the saddles' heights over their two ends within 0.008 eV of this program's on average (1.0% of their mean size), and 0.04 eV at worst."], "outcome": "The top is a saddle that was converged on DFT's forces, with a negative curvature along its mode. DFT relaxations from its two sides gave the structures before and after it. Those could stop at 0.05 eV/Å, so either may be a shelf and no true minimum.", "top_above_the_reactants_eV": {"covered": {"rev-vdW-DF2": 1.28, "r²SCAN+rVV10": 1.21, "optB88-vdW": 1.3, "RPBE": 1.31, "range": "0.10 eV, 8% of their mean size (0.09 eV without RPBE)"}, "clean": {"rev-vdW-DF2": 1.51, "r²SCAN+rVV10": 1.81, "optB88-vdW": 1.43, "RPBE": 1.34}}, "top_above_the_free_molecule_eV": {"covered": {"rev-vdW-DF2": -2.12, "r²SCAN+rVV10": -1.96, "optB88-vdW": -2.63, "RPBE": 0.28, "range": "2.91 eV, 167% of their mean size (0.67 eV without RPBE)", "signs": "differ, but only by RPBE's"}, "clean": {"rev-vdW-DF2": -3.34, "r²SCAN+rVV10": -3.24, "optB88-vdW": -3.59, "RPBE": -1.3}}, "rise_of_the_top_from_the_clean_face_eV": {"rev-vdW-DF2": 1.22, "r²SCAN+rVV10": 1.28, "optB88-vdW": 0.96, "RPBE": 1.58, "range": "0.62 eV, 49% of their mean size (0.32 eV without RPBE)", "signs": "agree"}, "entrance": "PET-MAD pressed the molecule through the layer onto the slab and lifted it off in several ways, and DFT relaxed only the highest point of the lowest one or two, with the height of its centre held and springs that keep its bonds from stretching far, which can raise it. A point whose layer then moved by over 0.8 Å is passed over, so the easiest way in may be lower. It lay 6.1 Å from the slab, and at -0.20 eV against the free molecule in rev-vdW-DF2. So no clear barrier over the gas was seen, but the potential may hide one further in.", "rates": {"about": "By transition-state theory, at kT/h over the highest in free energy of the top and the two sides, with no tunnelling, diffusion or count of equivalent paths. Where two fragments meet, a constant is per site, and is to be multiplied by both coverages. The adsorbate's atoms vibrate harmonically on a rigid slab, with imaginary modes and those under 50 cm⁻¹ raised to that, which understates the entropy of what is loosely bound. They leave out the layer's own vibrations and the entropy of its arrangements. The products apart have no energy here, so no rise to them is counted.", "°C": [200, 300, 400], "forward": {"rev-vdW-DF2_zero_point_change_to_the_top_eV": -0.23, "rev-vdW-DF2_prefactor_over_the_top_at_300_°C_per_s": "1.2e+13", "log10_rate_constant_per_s": {"rev-vdW-DF2": [1.8, 3.9, 5.3], "r²SCAN+rVV10": [2.5, 4.4, 5.8], "optB88-vdW": [1.5, 3.6, 5.1], "RPBE": [1.5, 3.6, 5.1], "range": [1.0, 0.8, 0.7], "range_without_RPBE": [1.0, 0.8, 0.7]}}, "from_the_gas": {"about": "Of an ideal gas that is trapped at every collision, and then either leaves or takes this step, on 15 sites a nm². It assumes a free way to where the path begins, which may be a ready hole in the layer, so the real chance may be orders of magnitude lower.", "collisions_per_site_and_s_at_10_Pa": [4900.0, 4500.0, 4100.0], "log10_chance_per_collision_if_the_way_in_is_free": {"rev-vdW-DF2": [0.0, 0.0, 0.0], "r²SCAN+rVV10": [0.0, 0.0, 0.0], "optB88-vdW": [0.0, 0.0, 0.0], "RPBE": [-8.8, -8.4, -8.1], "range": [8.8, 8.4, 8.1], "range_without_RPBE": [0.0, 0.0, 0.0]}}}, "in_rev-vdW-DF2": {"apart": {"Cu(dmap)2*": "Cu to 3 Al; O to 1 Al (×2); N to 1 Al"}, "along_the_path": {"before": {"eV_against_the_top_on_the_structures_mesh": -1.24, "parting_C6–H7_Å": 1.11, "bonded": "Cu to 2 Al; O to 1 Al (×2); N to 1 Al"}, "top": {"eV_against_the_top_on_the_structures_mesh": 0.0, "parting_C6–H7_Å": 1.98, "bonded": "Cu to 2 Al; H to 2 Al; O to 1 Al (×2); N to 1 Al"}, "after": {"eV_against_the_top_on_the_structures_mesh": -0.05, "parting_C6–H7_Å": 2.44, "bonded": "Cu to 2 Al; H to 2 Al; O to 1 Al (×2); N to 1 Al"}}, "at_the_top": {"bonds_to_the_slab_Å": {"Cu1–Al(s)": [2.33, 2.49], "H7–Al(s)": [1.77, 1.95], "O8–Al(s)": [1.85], "N12–Al(s)": [2.17], "O27–Al(s)": [1.82]}, "own_bonds_Å": {"C2–C6": 1.49, "Cu1–O8": 2.21, "C6–O8": 1.34, "C6–C9": 1.49, "C9–N12": 1.52, "N12–C13": 1.48, "N12–C17": 1.48, "C21–C25": 1.52, "C25–O27": 1.42, "C25–C28": 1.53, "Cu1–N31": 2.09, "C28–N31": 1.48, "N31–C32": 1.48, "N31–C36": 1.47}, "bader_charge_e": -2.79, "bader_charges_e": {"Cu1": -0.37, "C2": 0.02, "C6": 0.56, "O8": -1.33, "C9": 0.24, "N12": -1.08, "C13": 0.28, "C17": 0.28, "C21": 0.01, "C25": 0.52, "O27": -1.32, "C28": 0.3, "N31": -0.94, "C32": 0.28, "C36": 0.32}, "work_function_eV": {"the_layer_alone": 2.04, "with_it": 2.35}, "moment_of_the_cell_μB": 0.25, "wavenumbers_cm-1": "578i 59 81 84 91 95 97 115 120 142 146 155 161 174 184 193 209 214 220 228 250 262 265 279 288 296 318 331 335 359 416 423 441 454 465 479 507 526 557 567 757 782 827 849 862 892 896 934 935 986 991 994 997 1011 1057 1064 1066 1087 1111 1113 1137 1152 1160 1174 1197 1220 1226 1230 1271 1298 1301 1335 1340 1344 1350 1358 1364 1392 1393 1400 1407 1411 1414 1421 1425 1427 1430 1433 1435 1438 1440 1443 1450 1461 2812 2827 2849 2871 2877 2878 2900 2911 2914 2922 2962 2973 2980 2982 2987 2994 3000 3006 3022 3026 3026 3050 3057", "to_the_nearest_spectators_Å": ["H15–H(l) 2.14", "H35–O(l) 2.20", "Cu1–H(l) 3.03"], "structure_Å": "Cu1 0.00 0.00 1.55; C2 3.97 0.21 2.98; H3 3.36 0.98 3.50; H4 4.60 -0.30 3.72; H5 4.63 0.78 2.29; C6 3.10 -0.73 2.22; H7 4.22 -1.26 0.68; O8 2.21 -0.13 1.42; C9 2.78 -2.09 2.71; H10 2.91 -2.17 3.81; H11 1.73 -2.32 2.45; N12 3.60 -3.23 2.12; C13 2.99 -4.48 2.64; H14 3.02 -4.47 3.74; H15 3.54 -5.35 2.25; H16 1.95 -4.55 2.29; C17 4.99 -3.15 2.61; H18 5.44 -2.20 2.29; H19 5.58 -3.98 2.18; H20 5.03 -3.21 3.71; C21 -1.33 -3.80 3.21; H22 -2.02 -3.90 4.06; H23 -0.34 -4.17 3.52; H24 -1.69 -4.42 2.38; C25 -1.22 -2.35 2.75; H26 -2.21 -1.98 2.41; O27 -0.28 -2.22 1.69; C28 -0.73 -1.48 3.91; H29 0.27 -1.84 4.20; H30 -1.40 -1.59 4.79; N31 -0.61 -0.04 3.55; C32 -1.93 0.62 3.66; H33 -1.83 1.67 3.35; H34 -2.30 0.58 4.71; H35 -2.66 0.14 2.99; C36 0.35 0.60 4.47; H37 0.01 0.50 5.52; H38 1.33 0.13 4.36; H39 0.43 1.67 4.22; Al(s) -1.08 0.64 -0.42; Al(s) 1.62 -0.25 -0.33; Al(s) 3.67 -2.99 -0.03; Al(s) 4.71 -0.24 -0.68; Al(s) -0.60 -2.51 -0.09; H(l) 5.04 -6.77 2.78; O(l) -4.34 -0.57 1.76; H(l) 0.08 2.93 2.33"}}, "notes": ["Cu(dmap)2* is bound differently on the clean face (Cu to 4 Al and 1 Cu; O to 1 Al; N to 1 Al; O to 2 Al), so the two faces' values are of unlike states.", "The two faces' tops are bound in unlike ways, so their difference includes a change of path."], "doubts": ["Some of these results are doubtful; see the notes after them."], "notes_on_the_results": {"doubts": ["Cu(dmap)2* on the clean face is 0.27 eV higher in rev-vdW-DF2 in the lowest pose found with no bond past the usual limit."]}, "run_times": ["a search for a fragment's layers with the learned potential PET-MAD (300 atoms): 11,188 s on 16 vCPUs (AMD EPYC).", "anneals by molecular dynamics, and relaxations with a learned potential, and not DFT (167 atoms): 135 s on one shared H100.", "relaxations with a learned potential, and not DFT (167 atoms): 2 s on one shared H100.", "rev-vdW-DF2 relaxation of a slab in our DFT code, 5 runs (167 atoms): 254 to 533 s each on 16 vCPUs (AMD EPYC).", "rev-vdW-DF2 single point on a slab in our DFT code, with a search for lower electronic states, 2 runs (167 atoms): 53 to 248 s each on 16 vCPUs (AMD EPYC).", "a search for a fragment's poses with the learned potential PET-MAD (149 atoms): 1,717 s on 16 vCPUs (AMD EPYC).", "a search for a step's saddles with the learned potential PET-MAD, 3 runs (149 to 206 atoms): 1,658 to 6,424 s each on 16 vCPUs (AMD EPYC, Intel Xeon).", "a search for a fragment's poses among spectators with the learned potential PET-MAD (206 atoms): 3,345 s on 16 vCPUs (Intel Xeon).", "rev-vdW-DF2 search for a saddle and its ends in our DFT code, with the learned potential PET-MAD choosing the steps, 2 runs (206 atoms): 1,295 to 4,132 s each on 16 vCPUs (AMD EPYC).", "r²SCAN+rVV10 single point on a slab in our DFT code, with a search for lower electronic states (167 atoms): 332 s on 16 vCPUs (AMD EPYC).", "optB88-vdW single point on a slab in our DFT code, with a search for lower electronic states (167 atoms): 127 s on 16 vCPUs (AMD EPYC).", "RPBE single point on a slab in our DFT code, with a search for lower electronic states (167 atoms): 90 s on 16 vCPUs (AMD EPYC).", "rev-vdW-DF2 single point on a slab in our DFT code, with a search for lower electronic states (206 atoms): 693 s on 32 vCPUs (Intel Xeon).", "r²SCAN+rVV10 single point on a slab in our DFT code, with a search for lower electronic states (206 atoms): 681 s on 32 vCPUs (Intel Xeon).", "optB88-vdW single point on a slab in our DFT code, with a search for lower electronic states (206 atoms): 436 s on 32 vCPUs (Intel Xeon).", "RPBE single point on a slab in our DFT code, with a search for lower electronic states (206 atoms): 286 s on 32 vCPUs (Intel Xeon).", "rev-vdW-DF2 force constants of an adsorbate by finite differences in our DFT code, 7 runs (206 atoms): 1,805 to 3,204 s each on 16 vCPUs (AMD EPYC, Intel Xeon)."]}